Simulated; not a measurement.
{"formula": "C6H14Cl2Na2O9S2", "space_group": "C2/c", "property": "one free layer's structure and bands, and the energy to peel it off the crystal", "method": {"name": "r²SCAN+rVV10, with HSE06 for the gap that is marked so", "program": "dft", "known_error": "In our tests its exfoliation energies lay within the wide scatter of measurements for three crystals and 35% under the one measurement for a fourth, the gaps of 11 monolayers were on average a fifth narrower than tunnelling spectra give on a substrate (which itself narrows them), and the ionisation energies of three dichalcogenides were within 0.15 eV of the usual values on a substrate, so that with the narrow gaps their affinities came out 0.4 to 0.6 eV too large, while wide-gap BN's ionisation energy was 1.5 eV too small. Those tests were all without HSE06."}, "notes": ["X lies along the layer's a, and Y along its b.", "The layer's values leave out spin–orbit coupling.", "The shortest contact between the crystal's layers is H–Cl.", "The layer was relaxed with about 14 Å of vacuum between its images, keeping its symmetry, and wasn't tested for distortions or unstable vibrations. Its cell is converged to about 0.3% by its stress, with any steps made between relaxations in fixed cells.", "The space group and the ground state are the bulk crystal's, as are the sizes of the errors in the later notes, though their warnings about the method hold for the layer too.", "The remaining notes are on the crystal's structure and ground state.", "The gap in r²SCAN+rVV10 is typically 20 to 30% too narrow, by our tests."], "caution": "Some of these results are doubtful; see the notes after them.", "structure": {"free_layer": {"layer_group_in_its_standard_setting": "p2/b11", "cell": {"a": 5.23, "b": 10.503, "gamma": 90.0}, "columns": ["element", "x", "y", "height_Å"], "atoms": [["Na", 0.3933, 0.3965, -1.215], ["Na", 0.6067, 0.8965, -1.215], ["Na", 0.3933, 0.1035, 1.215], ["Na", 0.6067, 0.6035, 1.215], ["H", 0.2964, 0.974, -6.081], ["H", 0.7036, 0.474, -6.081], ["H", 0.4385, 0.4082, -5.197], ["H", 0.5615, 0.9082, -5.197], ["H", 0.1775, 0.1338, -4.319], ["H", 0.8226, 0.6338, -4.319], ["H", 0.0172, 0.9138, -4.105], ["H", 0.9828, 0.4138, -4.105], ["H", 0.4672, 0.0932, -3.486], ["H", 0.5328, 0.5932, -3.486], ["H", 0.1774, 0.8058, -2.577], ["H", 0.8226, 0.3058, -2.577], ["H", 0.2511, 0.6956, -0.519], ["H", 0.7489, 0.1957, -0.519], ["H", 0.2511, 0.8044, 0.519], ["H", 0.7489, 0.3043, 0.519], ["H", 0.1774, 0.6942, 2.577], ["H", 0.8226, 0.1942, 2.577], ["H", 0.4672, 0.4068, 3.486], ["H", 0.5328, 0.9068, 3.486], ["H", 0.0172, 0.5862, 4.105], ["H", 0.9828, 0.0862, 4.105], ["H", 0.1775, 0.3662, 4.319], ["H", 0.8226, 0.8662, 4.319], ["H", 0.4385, 0.0918, 5.197], ["H", 0.5615, 0.5918, 5.197], ["H", 0.2964, 0.526, 6.081], ["H", 0.7036, 0.026, 6.081], ["C", 0.3545, 0.906, -5.319], ["C", 0.6455, 0.406, -5.319], ["C", 0.223, 0.9304, -3.993], ["C", 0.777, 0.4304, -3.993], ["C", 0.2647, 0.0694, -3.592], ["C", 0.7353, 0.5694, -3.592], ["C", 0.2647, 0.4306, 3.592], ["C", 0.7353, 0.9306, 3.592], ["C", 0.223, 0.5696, 3.993], ["C", 0.777, 0.0696, 3.993], ["C", 0.3545, 0.594, 5.319], ["C", 0.6455, 0.094, 5.319], ["O", 0.3231, 0.8462, -3.023], ["O", 0.6769, 0.3462, -3.023], ["O", 0.1423, 0.5545, -2.08], ["O", 0.8577, 0.0545, -2.08], ["O", 0.1116, 0.2454, -1.942], ["O", 0.8884, 0.7454, -1.942], ["O", 0.2749, 0.0487, -0.978], ["O", 0.7251, 0.5487, -0.978], ["O", 0.3626, 0.75, 0.0], ["O", 0.6374, 0.25, 0.0], ["O", 0.2749, 0.4513, 0.978], ["O", 0.7251, 0.9513, 0.978], ["O", 0.1116, 0.2546, 1.942], ["O", 0.8884, 0.7546, 1.942], ["O", 0.1423, 0.9455, 2.08], ["O", 0.8577, 0.4455, 2.08], ["O", 0.3231, 0.6538, 3.023], ["O", 0.6769, 0.1538, 3.023], ["S", 0.1178, 0.1054, -2.026], ["S", 0.8822, 0.6054, -2.026], ["S", 0.1178, 0.3946, 2.026], ["S", 0.8822, 0.8946, 2.026], ["Cl", 0.2755, 0.75, -5.942], ["Cl", 0.7245, 0.2501, -5.942], ["Cl", 0.2755, 0.75, 5.942], ["Cl", 0.7245, 0.2499, 5.942]], "relaxed_in": "r²SCAN+rVV10"}, "bulk_crystal": {"cell": {"a": 27.494, "b": 5.268, "c": 10.457, "beta": 102.4}, "sites": [["Na", "8f", 0.0448, 0.1097, 0.1296], ["H", "8f", 0.02, 0.2471, 0.8136], ["H", "8f", 0.0964, 0.3221, 0.742], ["H", "8f", 0.1274, 0.0344, 0.4667], ["H", "8f", 0.1609, 0.4436, 0.6772], ["H", "8f", 0.1601, 0.3209, 0.4536], ["H", "8f", 0.1822, 0.1243, 0.1729], ["H", "8f", 0.2226, 0.114, 0.6337], ["C", "8f", 0.1327, 0.2308, 0.5007], ["C", "8f", 0.1497, 0.2478, 0.6501], ["C", "8f", 0.194, 0.0727, 0.6883], ["O", "4e", 0, 0.8648, 0.25], ["O", "8f", 0.036, 0.2339, 0.4745], ["O", "8f", 0.0705, 0.3995, 0.2955], ["O", "8f", 0.0795, 0.3573, 0.9948], ["O", "8f", 0.1125, 0.17, 0.7161], ["S", "8f", 0.0752, 0.3874, 0.4385], ["Cl", "8f", 0.2231, 0.1032, 0.8592]], "relaxed_in": "r²SCAN+rVV10", "starting_structure": "a measured one from the Crystallography Open Database"}}, "values": {"exfoliation_energy_meV_per_Å2": 13.1, "exfoliation_energy_meV_per_atom": 10, "layer_band_gap_eV": 5.7, "layer_gap_is_direct": null, "layer_least_direct_gap_eV": 5.7, "layer_least_direct_gap_at": "Γ", "layer_band_gap_hse06_eV": 6.79, "layer_ionisation_energy_eV": 6.95, "layer_electron_affinity_eV": 1.26, "layer_magnetic_order": "none", "layer_thickness_between_outermost_nuclei_Å": 12.16, "layer_strain_when_freed_percent": {"least": -0.7, "greatest": 0.4}, "layer_spacing_in_the_crystal_Å": 13.43, "shortest_contact_between_layers_Å": 2.97}, "ground_state": {"method": "r²SCAN+rVV10", "program": "dft", "energy_above_hull_meV_per_atom": 166, "magnetic_order": "none"}, "notes_on_the_results": {"notes": ["The layer changes its shape when it's freed, with atoms moving by up to 0.7 Å.", "The layer's gap comes out indirect, with its valence top at X and its conduction bottom at Γ, but by under 0.1 eV, too little for the method to settle.", "In HSE06, by the DFT code, at the same positions and without spin–orbit coupling, the layer's gap is 6.79 eV, direct or nearly so. The crystal's gap in HSE06 is 6.66 eV.", "The lowest empty level lies so near the vacuum's that it may be a diffuse state, which spreads out from the layer's faces. Its depth, and so the gap and the affinity, can depend much on the functional."]}, "run_times": {"this_property": ["r²SCAN+rVV10 single point, 8 runs (70 atoms): from 12 s to 19 s (both of those: 30 k-points) on 16 vCPUs (AMD EPYC), summing to 2.1 min.", "r²SCAN+rVV10 relaxation in a fixed cell, 5 runs (70 atoms): from 35 s (15 k-points, cell with vacuum, 9 steps) to 55 s (15 k-points, cell with vacuum, 13 steps) on 16 vCPUs (AMD EPYC), summing to 3.7 min.", "r²SCAN+rVV10 single point with band energies, 2 runs (70 atoms, 15 k-points, cell with vacuum): 39 s (bands at 29 k-points) and 54 s (bands at 39 k-points) on 16 vCPUs (AMD EPYC).", "HSE06 single point with band energies, 2 runs (70 atoms): 29 s (10 k-points, bands at 2 k-points) and 58 s (6 k-points, bands at 3 k-points, cell with vacuum) on 32 vCPUs (AMD EPYC).", "Together these used 2.7 vCPU-hours."]}}